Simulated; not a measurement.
{"formula": "ZnMnTe2", "space_group": "P-4m2", "property": "lattice thermal conductivity", "of": {"temperature_K": 300}, "method": {"name": "the phonons' Boltzmann equation with three-phonon, four-phonon and isotope scattering but none by spins, and wave-like tunnelling between branches, on forces from r²SCAN+rVV10", "program": "The DFT code, phono3py 4.13 and FourPhonon 1.3, with our own scripts for the force constants", "known_error": "In our test of r²SCAN near 300 K on 44 crystals that are bonded in three dimensions, it lay typically 13% above single crystals' measured values and 50% above polycrystals', and one in ten was off by a factor of 2. None of those was a metal or a magnet, or held hydrogen."}, "notes": ["The conductivity is a mean over directions, for the perfect lattice as it is at 0 K, whether or not that survives to this temperature.", "The force constants were fitted to the forces in 90 randomly displaced supercells, with Born charges found by perturbation theory with PBEsol+U, on the crystal as relaxed in that, with a U of 3.9 eV on Mn.", "The forces are those of the antiferromagnetic state that was calculated, at 0 K. Heat that the spins carry is left out, and so is their scattering of phonons. That scattering would lower the lattice's part, above all where the spins are disordered. In our test at 300 K, MnF₂, MnO and MnTe, and NiO and Fe₂O₃ with a U, came out at 0.7 to 1.4 times their measured conductivities, but Cr₂O₃ at 3.4 times.", "The strongest bonds set the cubic forces' share, which says little of a loosely held atom.", "The carriers' medians are weighted by the heat that each mode carries, and that of the free path needn't be the product of the other two. These medians follow whichever modes still carry the heat, so more scattering can raise them.", "Branches are counted from the lowest at each wavevector.", "The phonons' mesh has 3,757 wavevectors, and a listed mode's share of the heat is that of all its equivalent wavevectors together. The modes nearest Γ also stand for the longer waves that the mesh misses, so their shares, and those of the lowest frequencies, depend on the mesh. The four-phonon rates are sampled at random, so the lifetime and share of a mode that is scattered mostly that way can be far off.", "The grains' walls are taken to scatter every phonon. The values by axis within one grain include tunnelling.", "The crystal is taken as perfectly ordered, and any mixing of its elements on one kind of site, as in a solid solution, would usually lower the conductivity, and greatly if their masses differ widely.", "The heat capacity and the diffusivity too are the vibrations' alone.", "Wavevectors q are in the reciprocal axes of the conventional cell.", "The values leave out spin–orbit coupling.", "The remaining notes are on the crystal's structure and ground state.", "Without a U, the gap in r²SCAN+rVV10 of a compound with moments on an open d shell can be several times too narrow.", "With spin–orbit coupling a gap in r²SCAN+rVV10 is usually too narrow, so it needn't be nearer the real one than the gap without.", "r²SCAN+rVV10 can choose the wrong magnetic order, or give one to a crystal that really has none."], "caution": "Some of these results are doubtful; see the notes after them.", "values": {"conductivity_W_per_m_K": 10, "conductivity_by_axis_W_per_m_K": {"a": 10, "b": 10, "c": 9.4}, "isotopically_pure_conductivity_W_per_m_K": 10, "conductivity_in_100_nm_grains_W_per_m_K": 4.2, "conductivity_by_axis_within_one_100_nm_grain_W_per_m_K": {"a": 4.4, "b": 4.4, "c": 3.7}, "frequency_below_which_heat_is_carried_in_100_nm_grains_cm-1": {"50%": 44, "90%": 92}, "percent_of_heat_by_the_lowest_three_branches_in_100_nm_grains": 68, "lattice_thermal_diffusivity_mm2_per_s": 7.4, "isochoric_heat_capacity_MJ_per_m3_K": 1.36, "heat_carriers": {"median_free_path_nm": 210, "median_speed_km_per_s": 1.8, "median_lifetime_ps": 110, "percent_of_heat_capacity_that_carries_half_the_heat": 0.99}, "frequency_below_which_heat_is_carried_cm-1": {"50%": 30, "90%": 66}, "percent_of_heat_by_frequency_cm-1": {"0 to 20": 26, "20 to 30": 24, "30 to 40": 21, "40 to 50": 9, "50 to 60": 7, "60 to 70": 5, "70 to 80": 2, "80 to 90": 2, "over 90": 5}, "percent_of_heat_by_branch": {"1": 27, "2": 32, "3": 26, "4": 6, "5": 8, "6": 1, "7 to 12": 1}, "modes_that_carry_the_most_heat": [{"branch": 3, "at": "q = (1/17, 0, 1/13)", "equivalent_wavevectors": 8, "frequency_cm-1": 24, "speed_km_per_s": 3.8, "lifetime_ps": 210, "percent_of_heat": 3.6}, {"branch": 3, "at": "q = (1/17, 0, 0)", "equivalent_wavevectors": 4, "frequency_cm-1": 16, "speed_km_per_s": 3.6, "lifetime_ps": 360, "percent_of_heat": 3.4}, {"branch": 3, "at": "q = (1/17, 1/17, 0)", "equivalent_wavevectors": 4, "frequency_cm-1": 22, "speed_km_per_s": 3.4, "lifetime_ps": 260, "percent_of_heat": 1.8}, {"branch": 3, "at": "q = (2/17, 1/17, 0)", "equivalent_wavevectors": 8, "frequency_cm-1": 35, "speed_km_per_s": 3.4, "lifetime_ps": 160, "percent_of_heat": 1.6}, {"branch": 1, "at": "q = (2/17, 1/17, 1/13)", "equivalent_wavevectors": 16, "frequency_cm-1": 19, "speed_km_per_s": 1.9, "lifetime_ps": 260, "percent_of_heat": 1.6}, {"branch": 2, "at": "q = (2/17, 1/17, 1/13)", "equivalent_wavevectors": 16, "frequency_cm-1": 20, "speed_km_per_s": 1.9, "lifetime_ps": 240, "percent_of_heat": 1.5}, {"branch": 2, "at": "q = (1/17, 0, 1/13)", "equivalent_wavevectors": 8, "frequency_cm-1": 10, "speed_km_per_s": 1.7, "lifetime_ps": 440, "percent_of_heat": 1.5}, {"branch": 3, "at": "q = (1/17, 1/17, 1/13)", "equivalent_wavevectors": 8, "frequency_cm-1": 27, "speed_km_per_s": 3.5, "lifetime_ps": 110, "percent_of_heat": 1.5}], "heat_capacity_weighted_anharmonic_linewidth_percent_of_frequency": 1.1, "cubic_forces_at_classical_thermal_displacements_percent_of_harmonic": 23, "four_phonon_percent_of_heat_carrying_phonons_scattering": 27, "tunnelling_percent_of_conductivity": 0}, "structure": {"cell": {"a": 4.34, "c": 6.246}, "sites": [["Zn", "1a", 0, 0, 0], ["Mn", "1c", 0.5, 0.5, 0.5], ["Te", "2g", 0, 0.5, 0.2419]], "relaxed_in": "r²SCAN+rVV10", "starting_structure": "a calculated one from the Materials Project"}, "ground_state": {"method": "r²SCAN+rVV10", "program": "dft", "energy_above_hull_meV_per_atom": 21, "magnetic_order": "antiferromagnetic"}, "notes_on_the_results": {"notes": ["The conductivity would be 43% higher without four-phonon scattering, and unchanged in the relaxation-time approximation.", "Our own correction for the longest sound waves, which phono3py's mesh samples poorly, gives 9% of the conductivity.", "By the fitted force constants, the lowest optical mode at Γ is 52 cm⁻¹, moving the atoms mostly perpendicular to c, with 60% of its kinetic energy on Te, 22% on Zn and 18% on Mn; and the lowest mode of the waves that double the cell, at R, is 35 cm⁻¹, with 63% of its kinetic energy on Te, 24% on Zn and 13% on Mn. Under 40 cm⁻¹ the fit can be off by tens of cm⁻¹, and can hide a weak instability. A mode can be low because its atoms are heavy, so these shares needn't show which atom is held most loosely.", "A separate calculation of its harmonic spectrum, by frozen waves, found no imaginary mode at its own wavevectors."]}, "run_times": {"this_property": ["Drawing of randomly displaced supercells: 1 s on 4 vCPUs (Intel Xeon).", "r²SCAN+rVV10 single point, 6 runs (spin-polarised): from 3 s (32 atoms, 12 k-points) to 4 s (40 atoms, 12 k-points) on one H100 GPU, summing to 23 s.", "r²SCAN+rVV10 single point, 50 runs (spin-polarised): from 10 s (24 atoms, 9 k-points) to 36 s (40 atoms, 9 k-points) on 16 vCPUs, summing to 17 min.", "r²SCAN+rVV10 single point, 38 runs (spin-polarised): from 25 s (24 atoms, 9 k-points) to 3.3 min (32 atoms, 9 k-points) on 4 vCPUs, summing to 43 min.", "PBEsol+U single point, 2 runs (8 atoms, spin-polarised): 10 s (144 k-points) and 13 s (36 k-points) on 4 vCPUs.", "PBEsol+U relaxation (8 atoms, 36 k-points, spin-polarised, 5 steps): 10 s on 4 vCPUs (AMD EPYC 9R45).", "PBEsol+U single point with band energies (8 atoms, 144 k-points, bands at 49 k-points, spin-polarised): 36 s on 4 vCPUs (Intel Xeon 6975P-C).", "PBEsol+U single point with band energies (8 atoms, 144 k-points, bands at 13 k-points, spin-polarised): 8 s on 16 vCPUs (AMD EPYC).", "PBEsol+U DFPT permittivity and Born charges with their ground state (8 atoms, 75 k-points, 576-point k-mesh for the field's response in a reduced basis, 1,600-point k-mesh for the sum of the electric susceptibility, spin-polarised): 3.8 min on one H100 GPU.", "phono3py and FourPhonon, phonon Boltzmann transport with three-phonon scattering and randomly sampled four-phonon processes, after a fit of force constants to given forces (4 atoms, 3,757 three-phonon q-points): 3.3 min on 16 vCPUs (AMD EPYC).", "Together these used 8.3 vCPU-hours and 4.2 min of an H100."]}}